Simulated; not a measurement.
{"property": "local vibrational modes of a defect", "host": "bulk hexagonal BN", "formula": "BN", "defect": "N on a site of B paired with O on a site of N", "symbol": "N_B–O_N", "charge": "-1", "space_group_of_the_host": "P6_3/mmc", "series": ["Local modes of O on a site of N paired with another defect, in bulk hexagonal BN", "Local modes of N_B–O_N in bulk hexagonal BN, by charge", "Local modes of N_B–O_N(-1) across hosts"], "method": "Every value is calculated by DFT, and not measured, in the plane-wave PAW program VASP 6.6.1, and is in the meta-GGA r²SCAN unless it's under another method's name. The cell has 96 sites, on the measured lattice (Wyckoff, Crystal Structures, volume 1, 1963), with one mean-value k-point, a cutoff of 500 eV and the PAW files B_GW, N_GW_new and O_GW_new. Its charge has a uniform background, and its forces no correction for that. Each run began with a rough one in PBEsol, from neutral atoms, whose mismatch in charge can set off a BRMIX warning there. The form and spin that it starts from were the lowest at this charge in HSE06, in a search of many sites, shapes and spins in our DFT code, on an earlier build, in which this charge is stable for some Fermi levels. That leaves out states whose carrier spreads into the host's bands. Such a search misses a lower form in about 4% of cases. r²SCAN relaxed that start, and moved each light atom (O#2 and N#1) by ±0.02 Å along three axes. The other force constants began as the perfect supercell's in r²SCAN, with guessed springs for new bonds. Those that a local mode needs were then calculated, by further moves along it, until at least 95% of it lay along calculated moves. That analysis is by our own code. To compare methods, the screened hybrid HSE06 and the GGAs PBEsol and RPBE were each set to relax the defect in that cell, and to move one light atom there along its stiffest axis. All keep that one lattice. Each method's own would change its values. There is no dispersion term, spin–orbit coupling, temperature or zero-point expansion of the lattice.", "lab_check": "For modes of heavier atoms, r²SCAN passed a check against 45 measured lines in semiconductors, with none in an oxide. It found no mode for one. Its harmonic values of the rest were 2.0% off on average and 9% at worst, and its changes between defects in one host were 8% off, with the right sign in 269 of the 270 that were over 3%. HSE06 was about 2% off, and PBEsol and RPBE 3 to 4% too low. Over both H and heavier atoms, 45 isotope shifts were 4.6% off. Most of the measured lines were read in abstracts, reviews and tables, and no mode in a gap of the host's bands was among them.", "known_error": "In 95 defects in oxides, nitrides and other crystals with wide gaps, a cell of about twice this size changed local modes by 0.5% on average and 2.6% at most, but for one that relaxed otherwise. A 2×2×2 k-mesh changed those of about 120 defects by 0.2% on average and 3% at most. Harder PAW files at 950 eV changed 115 defects' modes by 0.5% on average and 7% at most. Moving every atom changed three defects' by at most 0.2%. A mode near a band's edge can count as local in one cell and not in another, and one can be missed if it's weakly localised, above all in a gap, or if it lies mostly on a displaced neighbour. Under 1,000 cm⁻¹ HSE06's values, which come from its forces, are now and then rough. ", "definitions": "A local mode here lies outside the perfect crystal's phonon bands (over 1% above their top, or in a gap and 2.5% clear of them), and has at least 30% of its kinetic energy on the light atoms and their neighbours. The defect's other atoms may have modes of their own, which are given apart, and only where they were calculated and lie over 2% above the bands. The point group is that of the atoms within about 3 Å of the defect, to 0.05 Å. Modes that it makes degenerate are given as one, at their mean, since the cell's shape and its k-points can split them, and can lower the point group too. Wavenumbers are harmonic unless they're called anharmonic, and are for each element's commonest isotope. Whether a mode shows in infrared absorption or Raman scattering isn't calculated. A light atom's force constants and own wavenumbers are with every other atom held, along its three principal axes, and aren't lines of a spectrum. Its quartiles are those of the wavenumbers among which its kinetic energy along that axis is shared once all atoms move. Inside the host's bands these are rough, since they rest mostly on the perfect crystal's force constants, and are no sharp lines. A small v is a vacancy.", "notes": ["PBEsol has no values, as by our test it relaxed to another structure, or put the unpaired electrons elsewhere."], "structure_in_r²SCAN": {"shape": "One N lies 0.94 Å from a 3-fold site of B, with 2 N at 1.47 Å. One O lies 0.65 Å from a 3-fold site of N, with 2 B at 1.38 Å. Those two atoms are 2.48 Å apart.", "point_group": "Cs", "atoms_Å": {"N#1": "0.000 0.000 0.000", "O#2": "1.723 -0.962 1.496", "B#3": "1.579 -2.279 1.121", "B#4": "2.798 -0.189 1.119", "N#5": "-1.031 -0.786 0.686", "N#6": "0.183 1.292 0.677"}, "largest_force_left_eV/Å": 0.008}, "electrons_in_r²SCAN": {"net_spin_μB": 0, "least_gap_within_one_spin_at_the_k_point_eV": 1.76, "energies_of_other_net_spins_above_it_unrelaxed_eV": {"2 μB": 2.05}}, "top_of_the_host's_phonon_bands_in_r²SCAN": "1541 cm⁻¹, from the force constants of a perfect cell of 168 sites. Those lack the long-range field of the longest longitudinal optical waves, which may lie higher, or in a gap. Without that field a gap among the optical bands can also close, and a mode in it then isn't listed.", "local_modes": "In r²SCAN none was found about O#2 and N#1, whose motion is shared among the host's own modes, or only weakly localised.", "light_atoms_in_r²SCAN": [{"atom": "O#2", "neighbours_Å": {"B#3": 1.377, "B#4": 1.377}, "angle_between_them_°": 123, "principal_axes": [{"axis": "-0.50 -0.87 0.00", "force_constant_eV/Å²": 51.3, "own_wavenumber_cm⁻¹": 934, "quartiles_cm⁻¹": [520, 970, 1220]}, {"axis": "-0.81 0.47 0.35", "force_constant_eV/Å²": 27.0, "own_wavenumber_cm⁻¹": 677, "quartiles_cm⁻¹": [390, 570, 810]}, {"axis": "0.30 -0.18 0.94", "force_constant_eV/Å²": 7.83, "own_wavenumber_cm⁻¹": 365, "quartiles_cm⁻¹": [170, 260, 450]}]}, {"atom": "N#1", "neighbours_Å": {"N#5": 1.467, "N#6": 1.47}, "angle_between_them_°": 110, "principal_axes": [{"axis": "0.65 -0.34 -0.68", "force_constant_eV/Å²": 27.1, "own_wavenumber_cm⁻¹": 726, "quartiles_cm⁻¹": [450, 760, 890]}, {"axis": "-0.48 -0.88 -0.02", "force_constant_eV/Å²": 21.6, "own_wavenumber_cm⁻¹": 647, "quartiles_cm⁻¹": [450, 580, 820]}, {"axis": "0.59 -0.34 0.73", "force_constant_eV/Å²": 8.88, "own_wavenumber_cm⁻¹": 415, "quartiles_cm⁻¹": [320, 450, 450]}]}], "own_wavenumber_of_O#2_along_its_stiffest_axis": {"by_method_cm⁻¹": {"r²SCAN": 934, "HSE06": 953, "RPBE": 912}, "methods'_range_as_%_of_their_mean": 4.4}, "bonds_by_method_Å": {"mean from O#2 to B#3 and B#4": {"r²SCAN": 1.377, "HSE06": 1.372, "RPBE": 1.386}, "mean from N#1 to N#5 and N#6": {"r²SCAN": 1.468, "HSE06": 1.454, "RPBE": 1.462}}, "host_crystal": {"primitive_cell_Å": ["2.5040 0.0000 0.0000", "-1.2520 2.1685 0.0000", "0.0000 0.0000 6.6610"], "supercell_matrices": {"96 sites": [[3, 0, 1], [-3, 0, 1], [-2, -4, -1]]}}, "run_times": ["r²SCAN relaxation, force constants and local modes, in VASP, in the small cell (96 atoms): 2,160 s on 16 vCPUs (AMD EPYC).", "HSE06 relaxation and displacements, in VASP, in the small cell (96 atoms): 2,133 s on 16 vCPUs (AMD EPYC).", "PBEsol relaxation and displacements, in VASP, in the small cell (96 atoms): 745 s on 16 vCPUs (AMD EPYC).", "RPBE relaxation and displacements, in VASP, in the small cell (96 atoms): 524 s on 16 vCPUs (Intel Xeon).", "r²SCAN single point at another spin, in VASP, in the small cell (96 atoms): 99 s on 16 vCPUs (AMD EPYC)."]}